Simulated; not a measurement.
{"formula": "AgSH", "space_group": "Aem2", "property": "refractive index and optical absorption", "method": {"name": "r²SCAN+rVV10 by independent particles, moved to HSE06's gap, without excitons, local fields, phonons or spin–orbit coupling", "program": "dft", "known_error": "In our tests on 54 crystals with direct gaps over 1.2 eV, it missed the refractive index measured below the gap by 3% on average, while Abbe numbers were about a quarter too high, and absorption near the edge was often only half the measured."}, "notes": ["Local fields would lower the index and the absorption most for light polarised perpendicular to its layers. In our tests on four layered semiconductors, that index less the one within the layers was 0.2 to 0.6 too high, so a large birefringence may be half the real one, and a small one many times too small or of the wrong sign.", "The onsets share the error of HSE06's gap. In our tests on 80 compounds of Cu or Ag, HSE06 missed the measured gap by 0.35 eV on average, and was usually too narrow.", "Coordinates of k are in the reciprocal axes of the conventional cell.", "The remaining notes are on the crystal's structure and ground state.", "r²SCAN+rVV10 puts Cu's and Ag's filled d levels too high, so such a compound's gap is typically 0.6 to 1.1 eV too narrow, and can close."], "caution": "Some of these results are doubtful; see the notes after them.", "structure": {"cell": {"a": 5.887, "b": 6.213, "c": 5.946}, "sites": [["Ag", "4a", 0, 0, 0], ["H", "4c", 0.3826, 0.25, 0.1903], ["S", "4c", 0.3055, 0.25, 0.9757]], "relaxed_in": "r²SCAN+rVV10", "starting_structure": "a calculated one from the Open Quantum Materials Database"}, "values": {"refractive_index_at_long_wavelengths": 2.27, "electronic_permittivity": 5.14, "refractive_index_at_589_nm": 2.41, "refractive_index_at_589_nm_by_polarisation": {"along a": 2.35, "along b": 2.36, "along c": 2.52}, "birefringence_at_long_wavelengths": 0.094, "birefringence_at_589_nm": 0.176, "abbe_number": null, "onset_of_direct_absorption_at_1_per_μm_eV": 2.79, "onset_above_band_gap_eV": 0.4, "onset_of_direct_absorption_at_10_per_μm_eV": 3.34, "direct_absorption_at_589_nm_per_μm": 0, "efficiency_of_an_ideal_solar_cell_0.5_μm_thick_by_direct_absorption_percent": 5.9}, "ground_state": {"method": "r²SCAN+rVV10", "program": "dft", "energy_above_hull_meV_per_atom": 24, "magnetic_order": "none"}, "notes_on_the_results": {"notes": ["Every transition is moved up by 0.64 eV, which makes the least direct gap 2.78 eV, as in HSE06. The band gap in HSE06 is 2.39 eV, and without phonons nothing is absorbed between the two.", "The transition across r²SCAN+rVV10's least direct gap, at the zone-boundary point k = (0, 1, 0), is allowed: its Kane energy 2|p|²/m is 3.53 eV, as a mean over polarisations (0.00 along a, 0.00 along b and 11 along c).", "Some polarisation reaches 1 per μm at 2.78 eV, and at 3.14 eV all of them do, a spread of 0.37 eV. By axis, it is first reached at 2.99 eV along a, 3.14 eV along b and 2.78 eV along c.", "Up to 10 eV, the mean ε₂, smoothed by 0.1 eV, has a peak of 8.7 at 5.5 eV.", "The mean index rises by 0.1429 from 656 to 486 nm, for an Abbe number of 9.9, which doesn't count, since with phonons the crystal would absorb some of that light across its indirect gap.", "Sunlight (AM1.5G) offers 7.6 mA/cm² above the band gap of 2.39 eV, of which a film 500 nm thick on a mirror, with no reflection at its front, absorbs 3.1 by direct transitions. With only the radiative loss of a perfect absorber with that gap, a film's efficiency would be 5.9%. With so indirect a gap a real film also absorbs with a phonon's help, as silicon does, and could be far more efficient.", "The remaining notes are on the crystal's structure and ground state.", "The crystal's relaxation moved far from the starting structure."]}, "run_times": {"this_property": ["HSE06 single point with band energies (6 atoms, 108 k-points, bands at 2 k-points): 8 s on 16 vCPUs (AMD EPYC).", "r²SCAN+rVV10 single point with independent-particle optics (6 atoms, 150 k-points, 75-point k-mesh for the optics, 49 bands, k·p interpolation between the k-points): 39 s on 4 vCPUs (Intel Xeon).", "r²SCAN+rVV10 single point with independent-particle optics (6 atoms, 150 k-points, 1 k-point for the optics, 10 empty bands): 23 s on 4 vCPUs (Intel Xeon).", "Together these used 6.3 vCPU-minutes."]}}